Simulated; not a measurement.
{"formula": "Ba3Al3As5", "space_group": "R-3c", "property": "point defect", "of": {"defect": "Tm on Ba's site", "site": ["Ba", "6a", 0, 0, 0.25]}, "method": {"name": "HSE06 supercell at one k-point, with the atoms held where r²SCAN+rVV10 left them after a search in PBEsol, and corrected for its size, with the 4f electrons of Tm held in the core, as many as Tm³⁺ has", "program": "VASP 6.6.1, with our DFT code for the band gap and the permittivities, and pydefect 0.10.1 for the correction", "known_error": "This sort of defect wasn't checked systematically, but donors' levels deeper than 0.1 eV were 0.3 eV from measured ones on average, and anion vacancies' 0.5 eV; any level at which the 4f shell of Tm gains or loses an electron is missing, and so is any charge that needs one."}, "notes": ["Only the nearest neighbours are listed, so longer bonds may be left out.", "The remaining notes are on the crystal's structure and ground state.", "The gap in r²SCAN+rVV10 is typically 20 to 30% too narrow, by our tests."], "caution": "Some of these results are doubtful; see the notes after them.", "values": {"host_band_gap_eV": 1.95, "stable_charges": [1, 0], "further_charges_may_be_stable": true, "transition_levels": [{"charges": "+1/0", "above_valence_band_eV": null, "below_conduction_band_eV": null}]}, "structure": {"cell": {"a": 14.969, "c": 29.713}, "sites": [["Ba", "6a", 0, 0, 0.25], ["Ba", "12c", 0, 0, 0.1017], ["Ba", "36f", 0.0243, 0.472, 0.3272], ["Al", "18e", 0.271, 0, 0.25], ["Al", "36f", 0.0315, 0.4767, 0.0489], ["As", "18e", 0.6306, 0, 0.25], ["As", "36f", 0.0393, 0.2237, 0.9313], ["As", "36f", 0.0633, 0.1988, 0.3117]], "relaxed_in": "r²SCAN+rVV10", "starting_structure": "a measured one from the Crystallography Open Database"}, "ground_state": {"method": "r²SCAN+rVV10", "program": "our DFT code", "energy_above_hull_meV_per_atom": 0, "magnetic_order": "none"}, "notes_on_the_results": {"notes": ["Charges from +1 to −3 were calculated, in a supercell of 66 atoms whose images lie 13.1 Å apart. There, at one mean-value k-point, away from Γ, VASP relaxed 21 defect structures with PBEsol, and then, with r²SCAN+rVV10, the best at each charge that the defect held. A relaxation stops, often at its first step in the second functional, once it is predicted to gain under 4 meV more in the first or 8 meV in the second, and that gain is counted. One that runs out of steps may have up to 50 meV left. The size correction (after Kumagai and Oba) uses a static permittivity of 16.1. Of three sites it is on the one that is lowest at a charge of +1, by 0.31 and 1.17 eV in PBEsol. Its other charges were started only there, and on another site its levels may differ.", "VASP then ran HSE06 on three of the defect's structures and on the perfect cell, with the atoms held. Those are the states that were stable in r²SCAN or might become so, and the hybrid hasn't tested any other charge. The valence-band top is the perfect cell's highest level, moved by r²SCAN's step from its k-point to the true top, and the gap of 1.9 eV is HSE06's by our DFT code.", "A carrier is widely spread in the hybrid. In so small a cell its exchange with itself and the size correction then make its level too deep, so that isn't settled.", "A charge of −2 isn't counted, since its last carriers are probably the band's own, which only so small a cell holds near the defect.", "As the Fermi level rises through the gap, the defect's charge seems to go from +1 to 0, then −2. (+1/0) isn't settled, and came out 1.62 eV above the valence-band top and 0.33 eV below the conduction-band bottom. (0/−2) isn't settled: at a charge of −1, a further hole may well be held like the one before it, but this method can't show by how much. The charge of 0 may not be stable at all, since the state at a charge of −1 may lie lower.", "Counting from the valence-band top, the study from r²SCAN+rVV10's energies, in the same gap, has (+1/0) at 1.70 eV.", "At a charge of +1, it has 6 As at 3.02 Å, where Ba had 6 As at 3.21 Å. At a charge of 0, with one unpaired electron and 49% of the atoms' spin on one Tm, it has 6 As at 2.95 to 3.06 Å, where Ba had 6 As at 3.21 Å. At a charge of −2, with one unpaired electron and 37% of the atoms' spin on one Tm, it has 6 As at 2.89 to 3.03 Å, where Ba had 6 As at 3.21 Å.", "At a charge of 0 and −2 a carrier has a wide orbital, which in so small a cell gains up to 0.07 eV too much by exchange with itself, so it may be bound that much less.", "The 4f electrons of Tm are held in the core, so any band edge, level or trapping that they would bring is left out. At a charge of −1 the extra electrons spread widely from each of the search's usual starting structures that settled in PBEsol, whose conduction band lies too low. So four distorted starting structures were relaxed again at a k-point where that band lies 0.15 eV higher. None gave a settled structure with those electrons localised in the gap. A DX centre isn't ruled out.", "These further numbers aren't settled. By HSE06's own states, at +1, 0 and −2, (0/−2) lies 0.00 eV below the conduction-band bottom. The energy of so spread an electron depends on the cell. At its one k-point, the perfect crystal's lowest empty level lies 0.05 eV above the conduction-band bottom, and the electron gains up to 0.07 eV by exchange with itself."]}, "run_times": {"this_property": ["Our DFT code, r²SCAN single point, 2 runs (66 atoms): 17 s (9 k-points) and 25 s (3×3×3 k-mesh) on 16 vCPUs (AMD EPYC).", "Our DFT code, r²SCAN single point with band energies, 3 runs (66 atoms): from 31 s (16 k-points, bands at 4 k-points) to 75 s (9 k-points, bands at 25 k-points) on 16 vCPUs (AMD EPYC), summing to 2.9 min.", "Our DFT code, HSE06 single point (66 atoms, 4 k-points): 9.6 min on 32 vCPUs (AMD EPYC).", "Our DFT code, r²SCAN DFPT Γ-point phonons, permittivity and Born charges with their ground state (66 atoms, 2×2×2 k-mesh, further k-points of its own for the field's response): 7.6 min on 16 vCPUs (AMD EPYC).", "pydefect, finite-size charge corrections, 24 runs: 2 to 5 s each on 4 vCPUs, summing to 77 s.", "Its runs, timed or not, include those on the perfect crystal, and the semilocal search for the defect's structures."]}}